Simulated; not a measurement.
{"formula": "LaY7Sc2", "space_group": "Immm", "property": "orbital make-up of the electronic states", "method": {"name": "r²SCAN, with Löwdin's projections of the states", "program": "our DFT code", "known_error": "In our tests on 61 crystals, our DFT code and VASP agreed within 0.05 eV on a centre and 1 point on a share nine times in ten, but another choice of orbitals often changes a share by 10 to 60% of itself, and typically moves a centre by 0.1 eV, or by 0.3 for an early metal's d and 0.7 for a metal's p."}, "notes": ["Our DFT code projects the states on free atoms' orbitals, made orthogonal by Löwdin's method, and our own script averages over energy, so counts and shares are approximate.", "A shell's centre is the mean energy of the middle 80% of its filled states, over all its element's atoms, and its marks are the means around their 10% and 90% points. Its count includes its share of the bonds, so a formally empty shell has one too.", "Energies are from the Fermi level, and states are counted down to −12 eV, or −17 for La 5d, Y 4d and Sc 3d. A shell may have gaps between its marks, so its centre is a mean and needn't be a level. Weight in a distant band can pull a mark far out, and the centre too.", "Densities of states are of both spins, and are converged to about 5%, except beside narrow peaks and in dips. Those at the Fermi level are averaged over about 0.1 eV, so beside a steep edge they take in its tail.", "The rest of the states lies in shells that aren't named, such as most elements' outer s, or in no orbital, as between the atoms. Most metals' empty p shells aren't projected on, so their neighbours' counts and shares take in part of that weight.", "The d shells of La, Y and Sc are wide enough to take in part of the neighbours' states, so their weight in the filled states and at the Fermi level can be too high.", "The f shell of La is empty in the free atom, so its count is mixed in from other states, and its weight in the filled states and at the Fermi level depends much on the projection.", "The remaining notes are on the crystal's structure and ground state.", "r²SCAN can give a metal moments that are too large, or that the real one lacks, and can choose the wrong order."], "caution": "The crystal's structure or ground state is in some doubt; see the notes after the results.", "structure": {"cell": {"a": 5.435, "b": 7.101, "c": 16.707}, "sites": [["La", "2a", 0, 0, 0], ["Y", "2d", 0.5, 0, 0.5], ["Y", "4i", 0, 0, 0.2027], ["Y", "8l", 0, 0.2473, 0.386], ["Sc", "4j", 0.5, 0, 0.3003]], "relaxed_in": "r²SCAN", "starting_structure": "a calculated one from the Alexandria database"}, "values": {"filled_shells": {"La 5d": {"electrons_per_atom": 2.6, "centre_eV": -0.98, "lower_mark_eV": -2.0, "upper_mark_eV": -0.2}, "La 4f": {"electrons_per_atom": 0.1, "centre_eV": -0.45, "lower_mark_eV": -1.3, "upper_mark_eV": -0.1}, "Y 4d": {"electrons_per_atom": 2.1, "centre_eV": -0.84, "lower_mark_eV": -1.9, "upper_mark_eV": -0.2}, "Sc 3d": {"electrons_per_atom": 1.7, "centre_eV": -0.68, "lower_mark_eV": -1.6, "upper_mark_eV": -0.1}}, "states_at_the_fermi_level_per_eV_per_atom": 1.25, "mean_states_per_eV_per_atom_in_ranges_from_the_fermi_level": {"−1.5 to 0 eV": 1.3, "−0.3 to 0 eV": 1.52, "0 to 0.3 eV": 1.19, "0 to 1.5 eV": 1.38}, "shares_at_the_fermi_level_percent": {"Y 4d": 57, "Sc 3d": 19, "La 5d": 8, "La 4f": 1, "the rest": 15}, "states_at_the_fermi_level_per_eV_per_atom_of_its_element": {"La 5d": 1.0, "La 4f": 0.15, "Y 4d": 1.01, "Sc 3d": 1.19}}, "ground_state": {"method": "r²SCAN", "program": "our DFT code", "energy_above_hull_meV_per_atom": 65, "magnetic_order": "antiferromagnetic"}, "notes_on_the_results": {"notes": ["Within 1.5 eV of the Fermi level the density of states, per eV and atom and averaged over about 0.1 eV, is highest (2.16) at the upper end of that range. Within 1.5 eV of the Fermi level it is lowest (0.87) at −1.25 eV.", "The remaining notes are on the crystal's structure and ground state.", "In its magnetic order, a distortion strains the crystal by up to 0.2%, which is averaged out in the structure that is given."]}, "run_times": {"this_property": ["Our DFT code, r²SCAN single point with density of states, 2 runs (20 atoms, 7×7×7 k-mesh, 13×13×13 k-mesh for the density of states, spin-polarised): 11 to 13 min each on 16 vCPUs (AMD EPYC)."]}}